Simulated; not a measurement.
{"formula": "Mo2Co3Ir3", "space_group": "Amm2", "property": "orbital make-up of the electronic states", "method": {"name": "r²SCAN, with Löwdin's projections of the states", "program": "our DFT code", "known_error": "In our tests on 61 crystals, our DFT code and VASP agreed within 0.05 eV on a centre and 1 point on a share nine times in ten, but another choice of orbitals often changes a share by 10 to 60% of itself, and typically moves a centre by 0.1 eV, or by 0.3 for an early metal's d and 0.7 for a metal's p."}, "notes": ["Our DFT code projects the states on free atoms' orbitals, made orthogonal by Löwdin's method, and our own script averages over energy, so counts and shares are approximate.", "A shell's centre is the mean energy of the middle 80% of its filled states, over all its element's atoms, and its marks are the means around their 10% and 90% points. Its count includes its share of the bonds, so a formally empty shell has one too.", "Energies are from the Fermi level, and states are counted down to −12 eV, or −17 for Mo 4d. A shell may have gaps between its marks, so its centre is a mean and needn't be a level. Weight in a distant band can pull a mark far out, and the centre too.", "Densities of states are of both spins, and are converged to about 5%, except beside narrow peaks and in dips. Those at the Fermi level are averaged over about 0.1 eV, so beside a steep edge they take in its tail.", "The rest of the states lies in shells that aren't named, such as most elements' outer s, or in no orbital, as between the atoms. Most metals' empty p shells aren't projected on, so their neighbours' counts and shares take in part of that weight.", "These states are calculated without spin–orbit coupling, which would split Ir 5d.", "The remaining notes are on the crystal's structure and ground state.", "r²SCAN puts the magnetic metals Cr, Fe and Co too low in energy beside many of their compounds, so one that has been made can seem unstable, most of all where that element is among its competing phases.", "r²SCAN can give a metal moments that are too large, or that the real one lacks, and can choose the wrong order."], "structure": {"cell": {"a": 4.289, "b": 5.391, "c": 9.15}, "sites": [["Mo", "2a", 0, 0, 0], ["Mo", "2b", 0.5, 0, 0.3319], ["Co", "2a", 0, 0, 0.4942], ["Co", "4e", 0.5, 0.2436, 0.576], ["Ir", "2b", 0.5, 0, 0.8295], ["Ir", "4d", 0, 0.247, 0.7398]], "relaxed_in": "r²SCAN", "starting_structure": "a calculated one from the Open Quantum Materials Database"}, "values": {"filled_shells": {"Mo 4d": {"electrons_per_atom": 5.3, "centre_eV": -3.46, "lower_mark_eV": -6.3, "upper_mark_eV": -1.0}, "Co 3d": {"electrons_per_atom": 7.7, "centre_eV": -2.41, "lower_mark_eV": -4.6, "upper_mark_eV": -0.8}, "Ir 5d": {"electrons_per_atom": 7.8, "centre_eV": -4.08, "lower_mark_eV": -6.5, "upper_mark_eV": -1.3}}, "states_at_the_fermi_level_per_eV_per_atom": 0.61, "mean_states_per_eV_per_atom_in_ranges_from_the_fermi_level": {"−1.5 to 0 eV": 0.98, "−0.3 to 0 eV": 0.44, "0 to 0.3 eV": 0.66, "0 to 1.5 eV": 1.03}, "shares_at_the_fermi_level_percent": {"Co 3d": 37, "Mo 4d": 27, "Ir 5d": 26, "the rest": 10}, "states_at_the_fermi_level_per_eV_per_atom_of_its_element": {"Mo 4d": 0.65, "Co 3d": 0.6, "Ir 5d": 0.43}}, "ground_state": {"method": "r²SCAN", "program": "our DFT code", "energy_above_hull_meV_per_atom": 81, "magnetic_order": "antiferromagnetic"}, "notes_on_the_results": {"notes": ["Within 1.5 eV of the Fermi level the density of states, per eV and atom and averaged over about 0.1 eV, is highest (1.63) at +1.10 eV. Within 1.5 eV of the Fermi level it is lowest (0.34) at −0.25 eV."]}, "run_times": {"this_property": ["Our DFT code, r²SCAN single point with density of states (16 atoms, 224 k-points, 1,260-point k-mesh for the density of states, spin-polarised): 7.2 min on 16 vCPUs (Intel Xeon)."]}}